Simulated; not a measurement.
{"formula": "V", "space_group": "Im-3m", "property": "sound speeds, the Debye temperature, and rough estimates of the thermal conductivity", "method": {"name": "Christoffel's equation for sound, starting from the crystal as relaxed in OFR2", "program": "VASP 6.6.1", "run_in": "OFR2", "by_quantity": ["Debye temperature, longitudinal speed of sound, transverse speed of sound: OFR2, from the elastic constants"], "in_general": "The elastic constants, from strained cells in the ground state's own method, give the speeds and the Debye temperature. Cahill's model gives the conductivity of a glass, and Slack's formula a rough one for the crystal, with no scattering calculated and the anharmonicity guessed from Poisson's ratio. In our test on 51 measured crystals, with r²SCAN's elastic constants, Slack's was typically off by a factor of 2.6, either way. The ground state's own program gives the stresses. Our own scripts fit the elastic constants to them, and apply the published formulas."}, "values": {"longitudinal_sound_speed_of_a_polycrystal_in_km/s": 6.09, "shear_sound_speed_of_a_polycrystal_in_km/s": 2.21, "Debye_mean_of_the_sound_speeds_in_km/s": 2.44, "highest_sound_speed_in_any_direction_in_km/s": 6.57, "lowest_sound_speed_in_any_direction_in_km/s": 1.74, "acoustic_impedance_of_a_polycrystal_in_MRayl": 39.3, "Debye_temperature_from_the_elastic_constants_in_K": 309, "least_lattice_thermal_conductivity_at_300_K_by_Cahill's_model_in_W/(m_K)": 0.9, "lattice_thermal_conductivity_at_300_K_by_Slack's_formula_in_W/(m_K)": null}, "structure": {"cell": {"a": 2.971}, "sites": [["V", "2a", 0, 0, 0]], "relaxed_in": "OFR2", "starting_structure": "a measured one from the Crystallography Open Database"}, "notes_on_the_results": {"notes": ["Sound, from the elastic constants by VASP's OFR2: in a polycrystal 6.09 km/s lengthwise and 2.21 in shear, from a bulk modulus of 197 GPa, a shear modulus of 31.4 GPa and a density of 6.45 g/cm³. Its acoustic impedance is 39.3 MRayl.", "The three waves' speeds in km/s are 6.57, 1.74 and 1.74 along a. Over all directions they range from 1.74 to 6.57.", "Debye temperature: 309 K, from a mean speed of 2.44 km/s, which is over the single crystal's directions and weights the slowest waves most.", "Cahill's model gives 0.90 W/(m K) at 300 K for the conductivity that its lattice would have as a glass, which is roughly the least that it could have.", "In OFR2 it is a metal, whose electrons carry and scatter heat, so Slack's estimate is left out."]}, "run_times": {"this_calculation": ["The learned potential PET-OMat, finite-difference Hessian to precondition DFT's relaxation, 2 runs (1 atom): 2 s each on 4 vCPUs (AMD EPYC).", "VASP, OFR2 relaxation in a fixed cell for the elastic constants, 2 runs (1 atom, 32×32×32 k-mesh, 1 step): 2.5 to 2.9 min each on 16 vCPUs (AMD EPYC).", "Together these used 86 vCPU-minutes."]}}